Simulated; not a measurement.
{"formula": "MgPd8Sb2", "space_group": "Immm", "property": "relaxed structure and formation energy", "method": {"name": "r²SCAN", "program": "dft", "known_error": "On alloys and other crystals with few anions or none in our tests, it missed measured formation enthalpies by 0.05 eV per atom and volumes by 1.5% on average. Its competing phases and elements may have used any of our builds. Put on one zero, their energies agreed within 0.13 meV per atom in nine of ten, but about one magnetic run in fifty ended in another state."}, "notes": ["A learned potential took the relaxation's first steps, and DFT finished it. No distortion of lower symmetry was looked for, except any that an order of spins or orbitals brings, so the crystal may be unstable against one.", "The values with spin–orbit coupling rest on a further run, with no atom moved. All the others leave it out.", "The hull is built from a list of measured and predicted phases of these elements, in the same method. Most of those were relaxed by a learned potential and then loosely by DFT, which in a few left the potential's cell as it was.", "In our tests the cohesive energies of 22 transition metals missed by 0.4 eV per atom on average, and a compound carries its elements' errors in proportion.", "The states at the Fermi level are averaged over about 0.1 eV.", "A label such as Pd1 counts that element's sites, in the structure's order.", "The formation energy is relative to hcp Mg, fcc Pd (ferromagnetic in r²SCAN, unlike the real metal; the moments lower that metal by about 10 meV per Pd atom) and rhombohedral Sb.", "Our list of phases has no other structure of this formula, so none was compared."], "values": {"formation_energy_eV_per_atom": -0.47, "energy_above_hull_meV_per_atom": 8, "cohesive_energy_eV_per_atom": 4.07, "band_gap_eV": 0.0, "states_at_fermi_level_per_eV_per_atom": 0.29, "unenhanced_sommerfeld_coefficient_mJ_per_K2_per_mol_of_atoms": 0.67, "density_g_per_cm3": 10.21, "volume_Å3_per_atom": 16.56, "magnetic_order": "none", "formation_energy_with_spin_orbit_eV_per_atom": -0.462, "band_gap_with_spin_orbit_eV": 0.0, "states_at_fermi_level_with_spin_orbit_per_eV_per_atom": 0.29, "dimensions_of_bonding": 3, "is_polar": false, "nearest_neighbours_Å": {"Pd–Sb": 2.67, "Mg–Pd": 2.72}, "neighbours": {"Mg": "12 Pd (4 at 2.72, 4 at 2.77 and 4 at 2.96 Å) [cuboctahedron]", "Pd1": "2 Sb at 2.67 Å, 7 Pd (2 at 2.77, 4 at 2.85 and 1 at 3.08 Å) and 2 Mg at 2.96 Å", "Pd2": "2 Mg at 2.72 Å, 8 Pd (2 at 2.77, 4 at 2.85 and 2 at 2.86 Å) and 2 Sb at 2.92 Å [cuboctahedron]", "Pd3": "3 Sb (2 at 2.68 and 1 at 2.72 Å), 1 Mg at 2.77 Å and 8 Pd (7 at 2.85 to 2.96 and 1 at 3.42 Å)", "Sb": "10 Pd at 2.67 to 2.92 Å"}, "shortest_distances_of_other_pairs_Å": {"Mg–Sb": 3.84}, "lowest_mixture_of_other_formulas": [{"formula": "MgPd5Sb", "space_group": "P4/mmm", "share_of_atoms": 0.636, "formation_energy_eV_per_atom": -0.508, "structure_is_by_analogy": true}, {"formula": "Pd20Sb7", "space_group": "R-3", "share_of_atoms": 0.327, "formation_energy_eV_per_atom": -0.439, "structure_is_from": "the Materials Project"}, {"formula": "Pd5Sb", "space_group": "C2/m", "share_of_atoms": 0.036, "formation_energy_eV_per_atom": -0.315, "structure_is_by_analogy": true}], "energy_above_that_mixture_meV_per_atom": 8}, "structure": {"cell": {"a": 4.115, "b": 7.344, "c": 12.052}, "sites": [["Mg", "2a", 0, 0, 0], ["Pd", "4h", 0, 0.2097, 0.5], ["Pd", "4j", 0.5, 0, 0.1472], ["Pd", "8l", 0, 0.2675, 0.1625], ["Sb", "4i", 0, 0, 0.3189]], "relaxed_in": "r²SCAN", "before_relaxation": {"source": "a calculated one from the Alexandria database", "space_group": "Immm", "cell": {"a": 4.169, "b": 7.411, "c": 12.078}, "sites": [["Mg", "2a", 0, 0, 0], ["Pd", "4h", 0, 0.2072, 0.5], ["Pd", "4j", 0.5, 0, 0.1464], ["Pd", "8l", 0, 0.2694, 0.1619], ["Sb", "4i", 0, 0, 0.3167]]}}, "notes_on_the_results": {"notes": ["The relaxed crystal is itself among the listed phases, one from Alexandria.", "No lower state came from starting with parallel spins."]}, "run_times": {"relaxation_and_ground_state": ["The learned potential PET-MAD, first guess at the structure, which DFT may not use (11 atoms): 23 s on 4 vCPUs (AMD EPYC).", "r²SCAN single point, 5 runs (11 atoms): from 9 s (192 k-points, light settings) to 28 s (192 k-points, spin-polarised, light settings) on 4 vCPUs, summing to 84 s.", "r²SCAN relaxation (11 atoms, 189 k-points, 6 steps): 19 s on 4 vCPUs (AMD EPYC 9R45).", "r²SCAN single point with band energies (11 atoms, 240 k-points, bands at 192 k-points): 37 s on 4 vCPUs (Intel Xeon 6975P-C).", "r²SCAN single point with density of states (11 atoms, 135 k-points, 1,080-point k-mesh for the density of states): 94 s on 4 vCPUs (AMD EPYC 7R43).", "r²SCAN+SOC single point with density of states (11 atoms, 135 k-points, 1,080-point k-mesh for the density of states): 86 s on 4 vCPUs (AMD EPYC 9R45).", "Together these used 23 vCPU-minutes."]}}